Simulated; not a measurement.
{"formula": "Bi2O3", "space_group": "R-3c", "property": "elastic stiffness", "method": {"name": "r²SCAN, from the stresses under strains of about 1% with the atoms relaxed, at 0 K", "program": "dft", "known_error": "In our tests of r²SCAN on semiconductors and insulators without moments, the bulk modulus was typically 6% from the measured one (167 crystals), and the shear modulus 4%, mostly too high (57)."}, "notes": ["The constants are the independent ones, in Voigt's notation, with x along a and y in the plane of a and b.", "The values leave out spin–orbit coupling.", "The remaining notes are on the crystal's structure and ground state.", "With spin–orbit coupling a gap in r²SCAN is usually too narrow, so it needn't be nearer the real one than the gap without."], "values": {"bulk_modulus_GPa": null, "shear_modulus_GPa": null, "young_modulus_GPa": null, "poisson_ratio": null, "elastically_stable": false, "elastic_constants_GPa": {"C11": 93.5, "C12": 112, "C13": 28.9, "C33": 90.9, "C44": 24.6, "C14": 9.2}, "density_g_per_cm3": 9.58}, "measured": ["Measured on Bi2O3 (α (bismite), P21/c): density 9.37 g/cm³ (calculated from unit cell, X-ray density).", "Measured on Bi2O3 (α (bismite), P21/c): density 9.371 g/cm³ (298 K, X-ray density).", "Measured on Bi2O3 (monoclinic, P21/c): density 9.2 g/cm³."], "structure": {"cell": {"a": 6.368, "c": 13.802}, "sites": [["Bi", "12c", 0, 0, 0.1352], ["O", "18e", 0.2495, 0, 0.25]], "relaxed_in": "r²SCAN", "starting_structure": "a calculated one from the Alexandria database"}, "ground_state": {"method": "r²SCAN", "program": "dft", "energy_above_hull_meV_per_atom": 44, "magnetic_order": "none"}, "notes_on_the_results": {"notes": ["The crystal is mechanically unstable, and has no moduli: a strain in the proportions ε₅ = −0.3, ε₆ = 1 lowers its energy.", "The remaining notes are on the crystal's structure and ground state.", "The crystal lies 44 meV per atom above another structure of this formula, a measured one (COD 1526458) in space group P2_1/c.", "Without spin–orbit coupling, a wide gap in r²SCAN of an oxide of Bi is typically within about 10% of the measured edge of absorption."]}, "run_times": {"this_property": ["r²SCAN relaxation in a fixed cell for the elastic constants, 4 runs (10 atoms, 5×5×5 k-mesh, 5 steps): 8 to 24 s each on 16 vCPUs, summing to 59 s.", "r²SCAN relaxation in a fixed cell for the elastic constants (10 atoms, 5×5×5 k-mesh, 2 steps): 10 s on 4 vCPUs (Intel Xeon).", "Together these used 16 vCPU-minutes."]}}